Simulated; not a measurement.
{"formula": "HgTe0.114S0.886", "space_group": "F-43m", "property": "random alloy", "of": {"alloy": "HgTe1-xSx", "x": 0.886}, "method": {"name": "r²SCAN+rVV10 on a special quasirandom cell of 70 atoms, at 0 K and without the entropy of mixing; the gap is HSE06's without spin–orbit coupling, self-consistent on one k-point, plus what a dense mesh adds in the end members, and with degenerate band edges averaged", "program": "The DFT code, and icet 4.0 for the arrangement", "known_error": "In our tests on 14 alloys of tetrahedral semiconductors, the gap (with spin–orbit coupling, where that was calculated) was on average 0.2 eV narrower than the measured one (mostly at low temperature); and six alloys' interaction parameters lay on average 0.03 eV from those fitted to phase diagrams, usually above."}, "notes": ["HgTe's gap counts as negative, since its bands are inverted.", "The cell holds only 4 Te atoms, so it is a rough stand-in for a random alloy, above all for the bowing.", "The distances are means over each shared site's 4 nearest atoms.", "Our list of phases has no other structure of this formula, so none was compared."], "values": {"band_gap_eV": 0.27, "band_gap_with_spin_orbit_eV": 0.21, "gap_type": "direct", "valence_top_at": "Γ", "conduction_bottom_at": "Γ", "bowing_at_this_x_eV": 0.6, "bowing_with_spin_orbit_eV": 0.14, "end_members_gaps_in_this_structure_eV": {"HgTe": -0.09, "HgS": 0.39}, "mixing_energy_meV_per_atom": 8.3, "interaction_parameter_eV_per_shared_site": 0.164, "formation_energy_eV_per_atom": -0.187, "density_g_per_cm3": 7.64, "volume_Å3_per_atom": 26.49, "volume_above_vegards_law_percent": -0.3, "mean_nearest_neighbour_distances_Å": {"Hg–Te": 2.79, "Hg–S": 2.56}}, "structure": {"cell": {"a": 5.962}, "sites": [["Hg", "4a", 0, 0, 0], [{"Te": 0.114, "S": 0.886}, "4c", 0.25, 0.25, 0.25]], "relaxed_in": "r²SCAN+rVV10", "starting_structure": "one between the relaxed HgTe and HgS, both begun in the structure of HgTe, which is a measured one from the Crystallography Open Database"}, "ground_state": {"method": "r²SCAN+rVV10", "program": "dft", "energy_above_hull_meV_per_atom": 46}, "notes_on_the_results": {"notes": ["The gap with spin–orbit coupling is HSE06's, less the 0.06 eV by which the coupling raises the valence top in r²SCAN+rVV10 in this cell.", "Among measured and predicted phases the hull is of HgS (P3_221) and HgTe (F-43m), and lies 38 meV per atom below the end members in this structure, from which the mixing energy is taken.", "The structure is the supercell's average, in HgTe's symmetry, and the atoms lie up to 0.38 Å from its sites. A learned potential took the relaxation's first steps, and DFT finished it.", "The formation energy is relative to solid Hg, orthorhombic S₈ and trigonal Te."]}, "run_times": {"this_property": ["r²SCAN+rVV10 single point, 10 runs (2 atoms): from 2 s (1,024 k-points, light settings) to 38 s (9×9×9 k-mesh, spin-polarised, light settings) on 4 vCPUs, summing to 92 s.", "r²SCAN+rVV10 relaxation, 4 runs (2 atoms): from 7 s (12×12×12 k-mesh, 4 steps) to 98 s (11×11×11 k-mesh, 7 steps) on 4 vCPUs, summing to 2.1 min.", "r²SCAN+rVV10 relaxation (70 atoms, 2×2×2 k-mesh, 4 steps): 4.5 min on 16 vCPUs (AMD EPYC).", "r²SCAN+rVV10 single point with band energies, 8 runs (2 atoms): from 3 s (9×9×9 k-mesh, bands at 2 k-points) to 19 s (9×9×9 k-mesh, bands at 108 k-points) on 4 vCPUs, summing to 67 s.", "r²SCAN+rVV10 single point with band energies (70 atoms, 1 k-point, bands at 1 k-point): 37 s on 16 vCPUs (AMD EPYC).", "r²SCAN+rVV10 single point with density of states (2 atoms, 2,000 k-points): 17 s on 4 vCPUs (Intel Xeon).", "r²SCAN+rVV10+SOC single point with density of states (2 atoms, 2,000 k-points): 9 s on 16 vCPUs (Intel Xeon).", "r²SCAN+rVV10+SOC single point with band energies, 3 runs (2 atoms): from 7 s (35 k-points, bands at 1 k-point) to 50 s (2,000 k-points, bands at 8 k-points) on 4 vCPUs (Intel Xeon), summing to 71 s.", "r²SCAN+rVV10+SOC single point with band energies (70 atoms, 1 k-point, bands at 1 k-point): 9.6 min on 16 vCPUs (AMD EPYC).", "The learned potential PET-MAD, first guess at the structure, which DFT may not use (2 atoms): 8 s on 4 vCPUs (Intel Xeon).", "The learned potential PET-MAD, relaxations of the shaken end members, with the choice of their supercell (70 atoms): 26 s on 4 vCPUs (AMD EPYC).", "HSE06 single point with band energies, 4 runs (2 atoms, bands at 1 k-point): from 5 s to 15 s (both of those: 35 k-points) on 16 vCPUs, summing to 40 s.", "icet and the learned potential PET-MAD, search for a special quasirandom structure, and its relaxation to start DFT from (70 atoms): 26 s on 4 vCPUs (AMD EPYC).", "HSE06 single point with unfolded bands (70 atoms, 1 k-point, bands at 1 k-point): 9.5 min on 16 vCPUs (AMD EPYC).", "Together these used 7.2 vCPU-hours.", "Of these, the runs added for a random alloy's supercell used 7.0 vCPU-hours.", "Its runs, timed or not, include those on its pure end members."]}}